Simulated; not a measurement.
{"formula": "LiSeF5", "space_group": "Cc", "property": "point defect", "of": {"defect": "F vacancy", "site": ["F", "4a", 0.3883, 0.2027, 0.6329]}, "method": {"name": "r²SCAN supercell at one k-point, searched from several starting structures in PBEsol, corrected for its size, and set against HSE06's band edges", "program": "VASP 6.6.1, with our DFT code for the band edges and the permittivity, and pydefect 0.10.1 for the correction", "known_error": "Seven anion vacancies' levels were 0.6 eV from measured ones on average; formation energies were 0.5 eV off for Schottky and Frenkel pairs, nearly all in halides, and a like calculation of neutral oxygen vacancies was 0.8 eV off."}, "notes": ["Only the nearest neighbours are listed, so longer bonds may be left out.", "The remaining notes are on the crystal's structure and ground state.", "The gap of a halide in r²SCAN is typically 25 to 35% too narrow, by our tests."], "caution": "Some of these results are doubtful; see the notes after them.", "values": {"stable_charges": null, "transition_levels": null, "formation_energy_with_fermi_level_at_valence_band_top_eV": null, "formation_energy_with_fermi_level_in_mid_gap_eV": null}, "structure": {"cell": {"a": 8.837, "b": 6.774, "c": 7.077, "beta": 112.14}, "sites": [["Li", "4a", 0, 0.156, 0], ["Se", "4a", 0.224, 0.2759, 0.724], ["F", "4a", 0.0928, 0.3332, 0.8723], ["F", "4a", 0.1459, 0.0149, 0.6926], ["F", "4a", 0.3274, 0.4807, 0.3039], ["F", "4a", 0.3883, 0.2027, 0.6329], ["F", "4a", 0.3586, 0.1935, 0.9544]], "relaxed_in": "r²SCAN", "starting_structure": "a calculated one from the Alexandria database"}, "ground_state": {"method": "r²SCAN", "program": "our DFT code", "energy_above_hull_meV_per_atom": 14, "magnetic_order": "none"}, "notes_on_the_results": {"notes": ["Charges from +1 to −3 were calculated, in a supercell of 70 atoms whose images lie 9.8 Å apart. There, at one mean-value k-point, away from Γ, VASP relaxed 14 defect structures with PBEsol, and then, with r²SCAN, the best at each charge that the defect held. A relaxation stops, often at its first step in the second functional, once it is predicted to gain under 4 meV more in the first or 8 meV in the second, and that gain is counted. One that runs out of steps may have up to 50 meV left. The size correction (after Kumagai and Oba) uses a static permittivity of 3.4 to 6.6 by axis. Of three sites it is on the one that is lowest at a charge of +1, by 0.04 and 0.11 eV in PBEsol. Its other charges were started only there, and on another site its levels may differ. Of the five sites that F has, only three were calculated.", "The band edges are HSE06's, by our DFT code, 7.2 eV apart. Aligned by the mean electrostatic potential, HSE06's valence-band top lies 0.70 eV below r²SCAN's, and its conduction-band bottom 0.48 eV above r²SCAN's, whose gap is 5.97 eV with the supercell's settings. Unless it is said below, a deep level stays put while those edges move, so its depth changes by that edge's shift.", "The defect's levels aren't settled, since at a charge of −2 and −3 the whole cell rearranged. Started from the same rearrangement, the perfect supercell gains nothing that matters in PBEsol, so the rearrangement is the defect's own, and reaches too far for this cell.", "The study goes on without counting those runs of the defect, so none of the numbers below is settled. That leaves no calculated state at a charge of −2 and −3, though one there may be stable. It may lie far lower, so any formation energy below may be far too high, and any charge beyond those that were calculated is a guess. As the Fermi level rises through the gap, the defect's charge goes from +1 to 0, then −1. (+1/0) lies 3.90 eV above the valence-band top and 3.26 eV below the conduction-band bottom. (0/−1) lies 4.07 eV above the valence-band top and 3.09 eV below the conduction-band bottom. A missing state could only deepen the donor level.", "At a charge of +1, one F atom nearby moves 1.5 Å, to lie between two empty sites, and then has 1 Se at 1.71 Å, while one other F atom moves 0.8 Å towards the site. At a charge of 0, with one unpaired electron and 64% of the atoms' spin on one Se, its nearest Li (at first 1.86 Å away) moves about 0.6 Å outwards, and its nearest Se (at first 1.86 Å away) moves about 0.05 Å outwards. At a charge of −1, one F atom nearby moves 1.2 Å away from the site, and then has 1 Li at 1.83 Å and 1 Se at 2.01 Å, while 4 other F atoms move 0.7 to 1.1 Å.", "Formation energy, not settled: 1.35 eV with the Fermi level in mid-gap (−2.22 eV at the valence-band top and −1.41 eV at the conduction-band bottom), under the conditions of growth that favour the defect most, with a chemical potential, counted from the element at 0 K, of −2.25 eV for F, in equilibrium with elemental Se and solid SeF₄ from the Materials Project. Under the conditions that favour it least, it costs 0.60 eV more. Where the energy is below zero, the defect would form until it had moved the Fermi level. These energies put the crystal 14 meV per atom above its competing phases of other formulas, which is within the functional's error, so it is taken as level with them, which narrows the chemical potentials' range or fixes them.", "At a charge of 0 the defect can capture a hole from the valence-band top, which frees 3.90 eV. Its luminescence isn't settled, since its levels aren't, so these numbers are only for information. The atoms then move, by 8.8 amu^½ Å in mass-weighted distance, and give 2.33 eV to phonons, so the emission peaks at 1.57 eV. Of that relaxation, 0.55 eV is the correction for the cell's size, mostly for the ions' polarisation beyond it. The motion and its forces are only those within the cell. By the forces that set off that motion, the phonons' mean energy is 48 meV, and so the Huang–Rhys factor is 48. That makes the band 0.79 eV wide at half its height in the cold, and 0.92 eV at 300 K. The two states' parabolas cross 0.26 eV up, which is the classical barrier to capture without light. Any error in HSE06's gap passes into these energies.", "At a charge of −2 and −3 at least one starting structure didn't settle, or rearranged the whole cell, and is left out.", "These further numbers aren't settled. States at a charge of −2 and −3 aren't counted, since the whole cell rearranged. If they are counted, then by r²SCAN's own states, at +1, 0, −1, −2 and −3, (−1/−2) lies 1.90 eV below the conduction-band bottom, and (−2/−3) lies 1.75 eV below the conduction-band bottom.", "The remaining notes are on the crystal's structure and ground state.", "The crystal's relaxation moved far from the starting structure."]}, "run_times": {"this_property": ["Our DFT code, r²SCAN single point (14 atoms, 48 k-points): 17 s on 4 vCPUs (Intel Xeon).", "Our DFT code, HSE06 single point with band energies (14 atoms, 30 k-points, bands at 4 k-points): 98 s on 16 vCPUs (Intel Xeon).", "Our DFT code, r²SCAN single point with band energies (14 atoms, 128 k-points, bands at 4 k-points): 28 s on 4 vCPUs (Intel Xeon).", "Our DFT code, r²SCAN DFPT Γ-point phonons, permittivity and Born charges with their ground state (14 atoms, 48 k-points, further k-points of its own for the field's response): 36 s on 16 vCPUs (Intel Xeon).", "pydefect, finite-size charge corrections, 18 runs: 1 to 3 s each on 4 vCPUs (AMD EPYC), summing to 40 s.", "Its runs, timed or not, include those on the perfect crystal, and any on an element, but not those behind its hull of competing phases."]}}